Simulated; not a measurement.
{"formula": "BaLa5Sn3", "space_group": "P6_3/mcm", "property": "electric field gradients and quadrupole couplings", "method": {"name": "r²SCAN", "program": "dft", "known_error": "In our tests on 74 crystals, none a known magnet or with a U, 83 quadrupole couplings lay typically 10% from the measured ones, but small ones can be far off, and in four salts with nearly degenerate d orbitals Fe's Mössbauer splittings were mostly 1.6 to 3 times too large."}, "notes": ["The gradients are for atoms at rest. Vzz is the tensor's principal value of largest size. A coupling is the size of eQVzz/h, for the isotope's tabulated quadrupole moment Q (Stone, IAEA, INDC(NDS)-0833, 2021). A site's number counts its element's sites in the structure's order.", "Spin–orbit coupling is left out, which can move the gradients at and beside Sn. In our tests it moved some heavy elements' by next to nothing, and Bi's in Bi₂Se₃ by over half.", "The gradients are those of the magnetic state, whose order, uneven filling of the orbitals or slight distortion can give a site a gradient or an asymmetry that the structure's symmetry forbids. Where it makes a site's atoms differ, the largest is given. An NQR line leaves out the hyperfine field of that order, which would split it.", "The remaining notes are on the crystal's structure and ground state.", "r²SCAN can give a metal moments that are too large, or that the real one lacks, and can choose the wrong order."], "caution": "Some of these results are doubtful; see the notes after them.", "structure": {"cell": {"a": 9.949, "c": 7.034}, "sites": [["Ba", "2b", 0, 0, 0], ["La", "4d", "1/3", "2/3", 0], ["La", "6g", 0.3378, 0, 0.25], ["Sn", "6g", 0.6631, 0, 0.25]], "relaxed_in": "r²SCAN", "starting_structure": "a calculated one from the Alexandria database"}, "values": {"sites": {"Ba": {"Vzz_1e21_V_per_m2": 12.3, "asymmetry": 0.0, "isotope": "137Ba", "quadrupole_coupling_size_MHz": 70.0, "highest_NQR_line_MHz": 35.0}, "La1": {"Vzz_1e21_V_per_m2": 7.23, "asymmetry": 0.0, "Vzz_axis": "along c (towards a neighbouring La)", "isotope": "139La", "quadrupole_coupling_size_MHz": 36.0, "highest_NQR_line_MHz": 7.71}, "La2": {"Vzz_1e21_V_per_m2": 4.16, "asymmetry": 0.12, "Vzz_axis": "at right angles to c (towards a neighbouring Sn)", "isotope": "139La", "quadrupole_coupling_size_MHz": 20.7, "highest_NQR_line_MHz": 4.44}, "Sn": {"Vzz_1e21_V_per_m2": -3.57, "asymmetry": 0.91}}}, "ground_state": {"method": "r²SCAN", "program": "dft", "energy_above_hull_meV_per_atom": 40, "magnetic_order": "ferromagnetic"}, "notes_on_the_results": {"notes": ["At Ba and Sn, a coarser mesh of k-points may change the gradient by up to a quarter, or by 0.04 × 10²¹ V/m² where it is small.", "Where the asymmetry is near 1, Vzz's sign and axis say little."]}, "run_times": {"this_property": ["r²SCAN single point with electric field gradients, 2 runs (18 atoms, spin-polarised): 1.8 min (175 k-points) and 3.7 min (441 k-points) on 16 vCPUs (Intel Xeon)."]}}